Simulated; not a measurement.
{"formula": "In6WO12", "space_group": "R-3", "property": "relaxed structure and formation energy", "method": {"name": "r²SCAN", "program": "dft", "known_error": "On oxides and halides in our tests, it missed measured formation enthalpies by 0.07 eV per atom and volumes by 1% on average. Its competing phases and elements may have used one too. Put on one zero, their energies agreed within 0.13 meV per atom in nine of ten, but about one magnetic run in fifty ended in another state."}, "notes": ["A learned potential took the relaxation's first steps, and DFT finished it. No distortion of lower symmetry was looked for, except any that an order of spins or orbitals brings, so the crystal may be unstable against one.", "The values with spin–orbit coupling rest on a further run, with no atom moved. All the others leave it out.", "The hull is built from a list of measured and predicted phases of these elements, in the same method. Most of those were relaxed by a learned potential and then loosely by DFT, which in a few left the potential's cell as it was.", "In our tests the cohesive energies of 22 transition metals missed by 0.4 eV per atom on average, and a compound carries its elements' errors in proportion.", "A label such as O1 counts that element's sites, in the structure's order.", "The formation energy is relative to tetragonal In, bcc W and O₂ molecules.", "Our list of phases has no other structure of this formula, so none was compared.", "The gap in r²SCAN is typically 20 to 30% too narrow, by our tests."], "values": {"formation_energy_eV_per_atom": -1.941, "energy_above_hull_meV_per_atom": 7, "cohesive_energy_eV_per_atom": 4.91, "band_gap_eV": 2.71, "gap_is_direct": false, "least_direct_gap_eV": 2.76, "density_g_per_cm3": 7.55, "volume_Å3_per_atom": 12.32, "magnetic_order": "none", "formation_energy_with_spin_orbit_eV_per_atom": -1.936, "band_gap_with_spin_orbit_eV": 2.71, "least_direct_gap_with_spin_orbit_eV": 2.76, "dimensions_of_bonding": 3, "is_polar": false, "nearest_neighbours_Å": {"W–O": 1.93, "In–O": 2.07}, "neighbours": {"In": "7 O (6 at 2.07 to 2.29 and 1 at 2.82 Å)", "W": "6 O at 1.93 Å [WO₆ octahedron]", "O1": "1 W at 1.93 Å and 3 In (1 at 2.21, 1 at 2.29 and 1 at 2.82 Å)", "O2": "4 In at 2.07 to 2.25 Å"}, "shortest_distances_of_other_pairs_Å": {"In–In": 3.33, "In–W": 3.55}, "lowest_mixture_of_other_formulas": [{"formula": "In2O3", "space_group": "Ia-3", "share_of_atoms": 0.526, "formation_energy_eV_per_atom": -1.851, "structure_is_from": "the Materials Project"}, {"formula": "In2WO6", "space_group": "Pbcn", "share_of_atoms": 0.474, "formation_energy_eV_per_atom": -2.057, "structure_is_by_analogy": true}], "energy_above_that_mixture_meV_per_atom": 7}, "measured": ["Measured at an unlisted temperature: a = 9.472 Å and c = 8.939 Å (Michel and Kahn, Acta Crystallographica B, 1982; COD 1001180). The relaxed volume is 1.1% larger. In the measured cell, the relaxed fractional coordinates put every atom within 0.04 Å of its measured place.", "Measured: volume 12.19 Å³/atom (diffraction)."], "structure": {"cell": {"a": 9.517, "c": 8.951}, "sites": [["In", "18f", 0.0331, 0.2492, 0.6442], ["W", "3a", 0, 0, 0], ["O", "18f", 0.0167, 0.1766, 0.8813], ["O", "18f", 0.0193, 0.2186, 0.3945]], "relaxed_in": "r²SCAN", "before_relaxation": {"source": "a measured one from the Crystallography Open Database", "space_group": "R-3", "cell": {"a": 9.472, "c": 8.939}, "sites": [["In", "18f", 0.0338, 0.2492, 0.6448], ["W", "3a", 0, 0, 0], ["O", "18f", 0.0198, 0.1797, 0.8828], ["O", "18f", 0.02, 0.2181, 0.3962]]}}, "notes_on_the_results": {"notes": ["Through its 7 O, In shares edges with 8 In and 1 W, and corners with 2 In and 1 W. Through its 6 O, W shares edges with 6 In, and corners with 6 In.", "The relaxed crystal is itself among the listed phases, one from the Materials Project, and the Materials Project or the COD lists a sample in its space group.", "No moments survive from a start with parallel spins.", "The band gap is indirect, from the zone-boundary point k = (0, 1, 0.5) to Γ. The least direct gap lies at Γ. Here k is in the reciprocal axes of the conventional cell."]}, "run_times": {"relaxation_and_ground_state": ["r²SCAN single point, 3 runs (19 atoms): from 4 s (28 k-points) to 19 s (54 k-points, spin-polarised) on 4 vCPUs, summing to 39 s.", "r²SCAN relaxation (19 atoms, 54 k-points, 4 steps): 9 s on 4 vCPUs (AMD EPYC 9R45).", "r²SCAN single point with band energies, 2 runs (19 atoms, 54 k-points): 7 s (bands at 6 k-points) and 15 s (bands at 62 k-points) on 4 vCPUs.", "r²SCAN+SOC single point with band energies (19 atoms, 28 k-points, bands at 10 k-points): 7 s on 16 vCPUs (AMD EPYC).", "Together these used 6.5 vCPU-minutes."]}}